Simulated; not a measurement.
{"material": "amorphous Si₉₁Ca₉ oxynitride with 12% N", "nominal_atomic_percent": {"Ca": 3.21, "N": 7.72, "O": 56.59, "Si": 32.48}, "how_its_cells_were_made": "The learned potential PET-MAD-S 1.6 cooled 6 melts of about 102 atoms (starting temperature 4000 to 4500 K) at 88 to 99 K/ps, with its pressure corrected to DFT's, to 45% of their starting temperature, and then to 300 K in a few ps. VASP, in r²SCAN+rVV10 without spin, then relaxed each glass's atoms and volume at 0 K. Springs kept the hot anions from pairing. So fast a quench leaves more disorder than a real glass has, and the composition may really crystallise or unmix.", "cell": "Number 4 of 6. One cell's values scatter about the glass's.", "atoms_in_the_cell": {"Ca": 3, "N": 8, "O": 57, "Si": 33}, "structure": {"method": "A learned potential's quench, last relaxed in r²SCAN+rVV10 by our DFT code.", "cubic_cell_side_angstrom": 10.896, "positions_angstrom": {"Ca": [[6.41, 3.91, 1.82], [7.74, 8.95, 8.29], [0.19, 0.25, 10.01]], "N": [[4.84, 2.1, 9.13], [5.46, 0.64, 0.68], [9.77, 1.26, 3.94], [5.75, 4.17, 4.07], [8.32, 3.45, 2.87], [10.82, 3.76, 4.19], [7.19, 0.23, 9.87], [7.21, 2.09, 7.8]], "O": [[2.79, 1.7, 7.34], [0.95, 8.09, 7.93], [10.56, 5.55, 1.83], [2.84, 6.44, 7.2], [5.18, 8.69, 5.38], [10.44, 9.81, 5.21], [5.81, 10.72, 6.93], [3.76, 2.4, 4.9], [3.95, 3.87, 0.4], [8.3, 0.3, 6.02], [9.62, 1.59, 9.35], [2.42, 9.06, 1.01], [5.93, 4.7, 8.87], [7.92, 5.52, 10.34], [8.45, 9.9, 3.52], [4.74, 4.56, 6.57], [3.5, 10.83, 5.54], [2.04, 10.49, 9.15], [6.43, 7.37, 9.1], [1.68, 5.81, 3.99], [3.2, 7.86, 3.1], [3.0, 1.64, 1.48], [7.26, 2.86, 10.12], [2.24, 2.25, 9.98], [4.7, 10.24, 9.27], [10.39, 2.6, 6.5], [1.5, 9.83, 3.4], [1.52, 3.88, 1.1], [3.45, 9.05, 7.32], [1.35, 1.43, 5.1], [3.04, 4.09, 8.41], [5.48, 5.87, 0.3], [9.07, 5.91, 3.88], [10.36, 4.49, 10.45], [1.69, 8.24, 5.47], [9.12, 4.38, 8.18], [9.86, 9.35, 9.2], [0.69, 7.8, 10.51], [10.31, 2.6, 1.43], [2.17, 4.22, 5.93], [6.5, 6.35, 5.64], [9.81, 6.72, 8.96], [7.15, 9.5, 1.33], [3.23, 8.14, 9.63], [3.89, 5.46, 2.4], [3.96, 10.42, 2.68], [8.5, 4.11, 5.61], [8.87, 7.69, 1.95], [10.89, 7.75, 3.5], [5.26, 1.91, 2.85], [10.8, 5.29, 6.29], [4.1, 6.22, 4.84], [2.72, 6.35, 0.35], [6.26, 1.7, 5.21], [6.79, 7.94, 3.56], [7.76, 8.58, 6.1], [8.21, 1.02, 1.54]], "Si": [[7.8, 8.74, 2.61], [4.59, 9.88, 6.23], [10.82, 2.21, 4.94], [6.22, 3.12, 8.84], [9.17, 10.72, 4.71], [6.43, 5.98, 9.79], [6.66, 7.9, 5.22], [7.12, 0.11, 0.74], [3.22, 2.5, 8.68], [0.63, 8.91, 4.42], [2.25, 7.83, 10.86], [5.38, 5.27, 5.23], [9.31, 5.28, 9.51], [3.21, 4.87, 7.0], [4.38, 0.9, 1.94], [9.88, 6.71, 2.75], [5.45, 0.64, 9.86], [2.64, 2.89, 0.53], [10.82, 4.13, 1.06], [9.06, 4.3, 4.09], [3.17, 6.33, 3.57], [9.13, 2.05, 2.47], [2.18, 7.87, 6.95], [2.79, 9.31, 2.57], [10.74, 8.03, 9.13], [2.82, 1.41, 5.74], [6.92, 1.03, 6.49], [8.08, 1.64, 9.27], [0.94, 4.83, 5.07], [3.28, 9.6, 8.95], [9.7, 4.1, 6.71], [5.26, 2.63, 4.34], [3.98, 5.46, 0.8]]}}, "density": {"method": "The volume that VASP's r²SCAN+rVV10 gave after the learned potential's quench.", "known_error": "It was 4% from the measured density (root mean square) in 45 oxide glasses and dense films.", "g_per_cm3": 2.66}, "thermal_conductivity": {"method": "Calculated by the harmonic theory of Allen and Feldman, in r²SCAN+rVV10 without spin, by our plane-wave PAW DFT code. That relaxed the cell's atoms again at its volume, to 0.003 eV/Å, and found its force constants by perturbation theory, at 500 eV and Γ. They were interpolated to 4×4×4 wavevectors, with the long-ranged forces of the Born charges. A mode's diffusivity sums its couplings to the others by the heat flux, and we gave that sum's delta function a Gaussian's standard deviation of 1.5 meV, which is four spacings of the lower half of the modes. The modes have Bose–Einstein statistics, and the structure is frozen at every temperature. Anharmonicity, the long free paths of sound waves, any electrons' heat and a film's interfaces are left out.", "known_error": "It usually reads low, and it failed its check on films. For about 55 bulk oxide glasses at room temperature, it gave a median 0.8 of the measured value, and 0.65 to 1.1 for eight in ten. About a quarter of those were measured as diffusivities, which we multiplied by our own heat capacities. For 19 oxide and nitride films the median was 0.8 too, but that range was 0.5 to 1.6, and it predicted the changes between one laboratory's films no better than assuming none. In–Zn and In–Ga–Zn oxides read 0.45 to 0.75, and no oxide of Hf or Zr could be checked. Other temperatures are nearly unchecked, and the cold values can be much lower still, as Si₃N₄'s was at 100 K.", "at_300_k_w_per_m_k": 1.0, "along_x_y_and_z_at_300_k_w_per_m_k": [0.978, 1.03, 1.0], "by_temperature_w_per_m_k": {"100 K": 0.466, "150 K": 0.673, "200 K": 0.819, "250 K": 0.925, "300 K": 1.0, "400 K": 1.11, "500 K": 1.18, "600 K": 1.23}}, "dielectric_response": {"method": "Perturbation theory in r²SCAN+rVV10 by our DFT code, on a shifted 2×2×2 mesh, with the ions' part from the harmonic modes at Γ. One soft mode can dominate that part in a cell.", "known_error": "These weren't themselves checked against measurements. In 356 oxide cells both constants were a median 2% above those of a method in VASP, whose static constant erred by about 25% against measured oxides. That one was 1.6 to 1.8 times too high for five of nine films with much La or Zr, and only 0.4 to 0.6 of the four highest measured constants, those of Nb₂O₅, SrTa₂O₆, LaLuO₃ and a bismuth borate.", "electronic_dielectric_constant": 2.58, "static_dielectric_constant": 5.93, "mean_born_charges_e": {"Ca": 2.42, "N": -2.03, "O": -1.73, "Si": 3.25}}, "run_times": ["r²SCAN+rVV10 relaxation, perturbation theory with a field and Allen–Feldman sums in our DFT code (101 atoms): 408 s on 16 vCPUs (AMD EPYC)."]}